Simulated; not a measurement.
{"formula": "La2NiMnO6", "space_group": "P2_1/c", "property": "orbital make-up of the electronic states", "method": {"name": "r²SCAN+U (U = 2.4 eV on Ni and 1.7 eV on Mn), with Löwdin's projections of the states", "program": "our DFT code", "known_error": "In our tests on eleven compounds of Cr to Ni, VASP's U, which acts on other orbitals than our DFT code's, gave the d states 1 to 9 points more of the valence edge, in one made the lowest empty state another band's, and moved the d states' centre up by up to 0.4 eV and the anion's p down by up to 0.6 in the five where those were compared, while another choice of orbitals often changes a share by 10 to 60% of itself."}, "notes": ["Our DFT code projects the states on free atoms' orbitals, made orthogonal by Löwdin's method, and our own script averages over energy, so counts and shares are approximate.", "A shell's centre is the mean energy of the middle 80% of its filled states, over all its element's atoms, and its marks are the means around their 10% and 90% points. Its count includes its share of the bonds, so a formally empty shell has one too.", "What a shell has below the lowest energy that is counted, as in the 2s bands of N, O and F, is left out, so its count can be short.", "Energies are from the valence-band top, and states are counted down to −12 eV. A shell may have gaps between its marks, so its centre is a mean and needn't be a level. Weight in a distant band can pull a mark far out, and the centre too.", "The U lowers the filled states of the shell that it acts on and raises the empty ones, so these figures depend on its size.", "The shares of the highest filled and the lowest empty state are means over any states that are degenerate with them. Those within 0.3 eV can differ, since a flatter band nearby can outweigh that state.", "The rest of the states lies in shells that aren't named, such as most elements' outer s, or in no orbital, as between the atoms. Most metals' empty p shells aren't projected on, so their neighbours' counts and shares take in part of that weight.", "The d shell of La is wide enough to take in part of the neighbours' states, so its weight in the filled states can be too high.", "The f shell of La is empty in the free atom, so its count is mixed in from other states, and its weight in the filled states depends much on the projection.", "The remaining notes are on the crystal's structure and ground state.", "In our tests on oxides, the gap in r²SCAN with a U missed measured ones by 0.5 eV on average, and was about as often too wide as too narrow.", "r²SCAN+U can choose the wrong magnetic order, or give one to a crystal that really has none."], "structure": {"cell": {"a": 5.512, "b": 5.472, "c": 9.491, "beta": 125.34}, "sites": [["La", "4e", 0.2546, 0.022, 0.7498], ["Ni", "2a", 0, 0, 0], ["Mn", "2d", 0.5, 0, 0.5], ["O", "4e", 0.1909, 0.0081, 0.2585], ["O", "4e", 0.2713, 0.7185, 0.0361], ["O", "4e", 0.3197, 0.2327, 0.0363]], "relaxed_in": "r²SCAN+U (U = 2.4 eV on Ni and 1.7 eV on Mn)", "starting_structure": "a calculated one from the Materials Project"}, "values": {"filled_shells": {"La 5d": {"electrons_per_atom": 1.1, "centre_eV": -3.1, "lower_mark_eV": -5.2, "upper_mark_eV": -1.2}, "La 4f": {"electrons_per_atom": 0.2, "centre_eV": -2.15, "lower_mark_eV": -4.5, "upper_mark_eV": -0.9}, "Ni 3d": {"electrons_per_atom": 8.1, "centre_eV": -2.95, "lower_mark_eV": -5.4, "upper_mark_eV": -0.9}, "Mn 3d": {"electrons_per_atom": 4.8, "centre_eV": -4.07, "lower_mark_eV": -5.7, "upper_mark_eV": -1.3}, "O 2p": {"electrons_per_atom": 4.9, "centre_eV": -2.68, "lower_mark_eV": -5.2, "upper_mark_eV": -0.9}}, "shares_within_0.3_eV_of_the_valence_band_top_percent": {"O 2p": 74, "Ni 3d": 20, "Mn 3d": 2, "La 5d": 1, "La 4f": 1, "the rest": 3}, "shares_within_0.3_eV_of_the_conduction_band_bottom_percent": {"Mn 3d": 50, "O 2p": 33, "La 4f": 1, "La 5d": 1, "Ni 3d": 1, "the rest": 13}, "shares_of_the_highest_filled_state_percent": {"O 2p": 77, "Ni 3d": 20, "La 4f": 1, "the rest": 2}, "shares_of_the_lowest_empty_state_percent": {"Mn 3d": 52, "O 2p": 29, "La 4f": 2, "La 5d": 1, "Ni 3d": 1, "the rest": 15}, "other_spins_edge_below_the_valence_band_top_eV": 0.59, "other_spins_edge_above_the_conduction_band_bottom_eV": 1.04, "top_and_bottom_have_opposite_spins": false}, "ground_state": {"method": "r²SCAN+U", "program": "our DFT code", "energy_above_hull_meV_per_atom": 0, "magnetic_order": "ferromagnetic"}, "run_times": {"this_property": ["Our DFT code, r²SCAN+U single point with density of states (20 atoms, 100 k-points, 700-point k-mesh for the density of states, spin-polarised): 2.0 min on 16 vCPUs (Intel Xeon)."]}}